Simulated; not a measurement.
{"formula": "Tl3W2Cl9", "space_group": "P6_3/mmc", "property": "relaxed structure and formation energy", "method": {"name": "r²SCAN+U+rVV10 (U = 3 eV on W)", "program": "dft", "known_error": "On oxides and halides with a U in our tests, it missed measured formation enthalpies by 0.03 eV per atom and volumes by 2% on average. Its competing phases and elements may have used one too. Put on one zero, their energies agreed within 0.13 meV per atom in nine of ten, but about one magnetic run in fifty ended in another state."}, "notes": ["A learned potential took the relaxation's first steps, and DFT finished it. No distortion of lower symmetry was looked for, except any that an order of spins or orbitals brings, so the crystal may be unstable against one.", "The values with spin–orbit coupling rest on a further run, with no atom moved and the spins started along c. All the others leave it out.", "The hull is built from a list of measured and predicted phases of these elements, in the same method. Most of those were relaxed by a learned potential and then loosely by DFT, which in a few left the potential's cell as it was.", "The energies of the metals with a U, and of O₂, F₂ and Cl₂, each have a shift that is fitted to measured formation enthalpies.", "A label such as Tl1 counts that element's sites, in the structure's order.", "The formation energy is relative to hcp Tl, W's fitted energy and Cl₂'s fitted energy.", "Its gap is called direct or indirect in the zone of the magnetic cell, which is twice as large as the crystal's primitive cell and folds its bands.", "The formation energy isn't corrected for spin–orbit coupling.", "The magnetic orders were compared without spin–orbit coupling, which is strong on W, and can change which is lowest.", "r²SCAN+U+rVV10 can choose the wrong magnetic order, or give one to a crystal that really has none."], "caution": "Some of these results are doubtful; see the notes after them.", "structure": {"cell": {"a": 6.965, "c": 17.376}, "sites": [["Tl", "2b", 0, 0, 0.25], ["Tl", "4f", "1/3", "2/3", 0.0618], ["W", "4f", "1/3", "2/3", 0.6645], ["Cl", "6h", 0.4985, 0.997, 0.25], ["Cl", "12k", 0.1688, 0.3376, 0.5863]], "relaxed_in": "r²SCAN+U+rVV10 (U = 3 eV on W)", "before_relaxation": {"source": "a calculated one from the Materials Cloud three-dimensional crystals database, as copied in the data set Massive Atomic Diversity", "space_group": "P6_3/m", "cell": {"a": 7.193, "c": 15.876}, "sites": [["Tl", "2a", 0, 0, 0.25], ["Tl", "4f", "1/3", "2/3", 0.0705], ["W", "4f", "1/3", "2/3", 0.6757], ["Cl", "6h", 0.0137, 0.4528, 0.25], ["Cl", "12i", 0.1273, 0.3523, 0.5927]]}}, "values": {"formation_energy_eV_per_atom": -1.15, "energy_above_hull_meV_per_atom": 0, "band_gap_eV": 3.42, "gap_is_direct": false, "least_direct_gap_eV": 3.51, "density_g_per_cm3": 5.91, "volume_Å3_per_atom": 26.07, "magnetic_order": "antiferromagnetic", "kind_of_order_is_decided_in_this_method": true, "net_moment_μB_per_formula_unit": 0.0, "band_gap_with_spin_orbit_eV": 3.07, "dimensions_of_bonding": 3, "is_polar": false, "nearest_neighbours_Å": {"W–Cl": 2.41, "Tl–Cl": 3.25}, "neighbours": {"Tl1": "12 Cl (6 at 3.48 and 6 at 3.50 Å) [TlCl₁₂ anticuboctahedron]", "Tl2": "12 Cl (3 at 3.25, 6 at 3.51 and 3 at 3.83 Å) [TlCl₁₂ cuboctahedron]", "W": "6 Cl (3 at 2.41 and 3 at 2.51 Å) and 1 W at 2.97 Å [WCl₆ octahedron]", "Cl1": "2 W at 2.51 Å (72° apart) and 4 Tl (2 at 3.48 and 2 at 3.83 Å)", "Cl2": "1 W at 2.41 Å and 4 Tl (1 at 3.25, 1 at 3.50 and 2 at 3.51 Å)"}, "shortest_distances_of_other_pairs_Å": {"Tl–W": 3.93}, "lowest_mixture_of_other_formulas": [{"formula": "Tl2WCl6", "space_group": "Fm-3m", "share_of_atoms": 0.964, "formation_energy_eV_per_atom": -1.171, "structure_is_from": "the Materials Project"}, {"formula": "W", "share_of_atoms": 0.036}], "energy_above_that_mixture_meV_per_atom": -21}, "notes_on_the_results": {"notes": ["The crystal's relaxation began in space group P6_3/m with 28 atoms in the primitive cell, and ended within 0.03 Å of the higher symmetry of space group P6_3/mmc.", "Through its 12 Cl, Tl1 shares faces with 6 Tl and 6 W, and corners with 12 Tl. Through its 12 Cl, Tl2 shares faces with 7 Tl and 4 W, and corners with 9 Tl and 3 W. Through its 6 Cl, W shares faces with 7 Tl and 1 W, and corners with 3 Tl.", "Another structure of this formula, one from our own calculations in space group R3m, lies 8 meV per atom above the crystal.", "The lowest calculated mixture of competing phases rests on the fitted energy of W, with which that metal's compounds are usually off by 0.1 eV for each of its atoms, and seldom by over 0.3. Alloys and other metal-rich compounds of W are left out in r²SCAN+U+rVV10, and one of them might lower the mixture.", "Occupations of the d shells' natural orbitals, out of 1 for each spin, with U = 3 eV on W: W, majority 0.99, 0.98, 0.93, 0.33 × 2 and minority 0.28 × 2, 0.16, 0.10 × 2.", "A U works against bonds between atoms of Mo or W, and favours moments in their place. In our tests the U stretched the Mo–Mo pairs of four halides 0.6 to 0.7 Å beyond their measured lengths, which r²SCAN alone missed by 0.2 to 0.3. It stretched two other crystals' by 0.2, and left several as they were. In this crystal, atoms of Mo or W have moments, and their polyhedra share edges or faces. Not all such neighbours really bond. But if these do, their moments, their couplings and the gap may be false, and a form with shorter bonds may be more stable.", "Its band edges weren't searched for again with spin–orbit coupling, so its gap with that may be too wide.", "The gap in r²SCAN+U+rVV10 may be too narrow, but a U on Mo or W can also open a gap in a crystal that is really a metal."]}, "run_times": {"relaxation_and_ground_state": ["The learned potential PET-MAD, first guess at the structure, which DFT may not use (28 atoms): 14 s on 4 vCPUs (AMD EPYC).", "r²SCAN+U+rVV10 single point, 27 runs (spin-polarised): from 11 s (28 atoms, 18 k-points, light settings) to 54 s (56 atoms, 36 k-points, light settings) on 16 vCPUs (AMD EPYC), summing to 11 min.", "r²SCAN+U+rVV10 search for the lowest filling of the orbitals, 2 runs (28 atoms, spin-polarised, light settings): 7.5 min (4 k-points) and 8.0 min (9 k-points) on 4 vCPUs (AMD EPYC).", "r²SCAN+U+rVV10 relaxation, 16 runs: from 16 s (28 atoms, 32 k-points, 2 steps) to 1.9 min (56 atoms, 8 k-points, spin-polarised, 9 steps) on 16 vCPUs (AMD EPYC), summing to 14 min.", "r²SCAN+U+rVV10 single point (28 atoms, 18 k-points, light settings): 20 s on 4 vCPUs (AMD EPYC).", "r²SCAN+U+rVV10 single point (28 atoms, 32 k-points, spin-polarised): 37 s on 16 vCPUs (AMD EPYC).", "r²SCAN+U+rVV10 single point with band energies, 3 runs (56 atoms, spin-polarised): from 42 s (6 k-points, bands at 13 k-points) to 3.0 min (36 k-points, bands at 42 k-points) on 16 vCPUs (AMD EPYC), summing to 5.6 min.", "r²SCAN+U+rVV10+SOC single point with band energies (56 atoms, 6 k-points, bands at 13 k-points): 45 min on 32 vCPUs (Intel Xeon).", "Together these used 33 vCPU-hours."]}}